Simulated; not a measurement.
{"formula": "CuAlP2S6", "space_group": "R3", "property": "band gap", "method": {"name": "HSE06, without phonons or spin–orbit coupling, but for the values that name the coupling", "program": "dft", "known_error": "In our tests on 80 compounds of Cu or Ag, HSE06 missed the measured gap by 0.35 eV on average, and was usually too narrow."}, "notes": ["HSE06's band edges were sought on its k-mesh, at points where the ground state's bands lie at or near their edges, and where its own levels pointed to a narrower gap. So a place that symmetry doesn't fix is usually taken from those bands, and is only rough.", "Coordinates of k are in the reciprocal axes of the conventional cell."], "structure": {"cell": {"a": 5.952, "c": 19.341}, "sites": [["Cu", "3a", 0, 0, 0], ["Al", "3a", 0, 0, 0.4106], ["P", "3a", 0, 0, 0.6802], ["P", "3a", 0, 0, 0.793], ["S", "9b", 0.0055, 0.3501, 0.1514], ["S", "9b", 0.0191, 0.6426, 0.9856]], "relaxed_in": "r²SCAN+rVV10", "starting_structure": "a calculated one, made by putting other elements into a structure from the Materials Project or the Crystallography Open Database and relaxing it with the learned potential PET-OMat"}, "values": {"band_gap_eV": 3.23, "gap_type": "indirect", "valence_top_at": "near k = (0.69, −0.35, 0.14)", "conduction_bottom_at": "Γ", "least_direct_gap_eV": 3.37, "least_direct_gap_at": "Γ", "band_gap_with_spin_orbit_eV": 3.22}, "ground_state": {"method": "r²SCAN+rVV10", "program": "dft", "energy_above_hull_meV_per_atom": 3, "band_gap_eV": 2.51, "magnetic_order": "none"}, "notes_on_the_results": {"notes": ["The gap with spin–orbit coupling is HSE06's, less the 0.01 eV that the coupling takes from the gap in r²SCAN on this structure."]}, "run_times": {"this_property": ["HSE06 single point with band energies (10 atoms, 4×4×4 k-mesh, bands at 4 k-points): 18 s on 16 vCPUs (AMD EPYC).", "r²SCAN single point, 2 runs (10 atoms): 6 s (200 k-points) and 11 s (4×4×4 k-mesh) on 4 vCPUs.", "r²SCAN single point with band energies, 3 runs (10 atoms, 4×4×4 k-mesh): from 18 s (bands at 64 k-points) to 23 s (bands at 30 k-points) on 4 vCPUs (Intel Xeon), summing to 60 s.", "r²SCAN+SOC single point with band energies (10 atoms, 4×4×4 k-mesh, with a search for the band edges over many further k-points): 15 s on 16 vCPUs (AMD EPYC).", "Together these used 14 vCPU-minutes.", "Of these, the runs added for a study of the band edges with spin–orbit coupling (methods run: r²SCAN, r²SCAN+SOC) used 9.1 vCPU-minutes.", "A calculation may also rest on runs that weren't added for it."]}}